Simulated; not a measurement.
{"formula": "ScMoAl", "space_group": "Imma", "property": "plasma frequency and Fermi velocity", "method": {"name": "r²SCAN", "program": "The DFT code and BoltzTraP2 26.3.1", "known_error": "In our tests on 28 metals, its plasma frequencies missed the measured ones by 13% in the median and were mostly too high, most of all in the magnets Fe and FeSn, at 1.7 and 2.6 times the measured."}, "notes": ["BoltzTraP2 interpolated the bands from 795 irreducible k-points. The sums over the Fermi surface are at 300 K, without spin–orbit coupling. The plasma frequency is Drude's, unscreened. All electrons are taken to have one mean free path λ, which isn't calculated. Correlations that make electrons heavier are left out."], "structure": {"cell": {"a": 5.192, "b": 5.367, "c": 7.738}, "sites": [["Sc", "4e", 0, 0.25, 0.6178], ["Mo", "4c", 0.25, 0.25, 0.25], ["Al", "4a", 0, 0, 0]], "relaxed_in": "r²SCAN", "starting_structure": "a calculated one from the Alexandria database"}, "values": {"plasma_frequency_eV": 4.15, "rms_fermi_velocity_1e5_m_per_s": 4.16, "resistivity_times_mean_free_path_1e-16_ohm_m2": 12.7, "lowest_plasma_frequency_eV": 3.65, "highest_plasma_frequency_eV": 4.96, "resistivity_times_mean_free_path_along_best_axis_1e-16_ohm_m2": 9.88, "resistivity_times_mean_free_path_along_worst_axis_1e-16_ohm_m2": 15.0}, "ground_state": {"method": "r²SCAN", "program": "dft", "energy_above_hull_meV_per_atom": 29, "magnetic_order": "none"}, "notes_on_the_results": {"notes": ["The plasma frequency is 4.96 eV along a, 3.70 along c and 3.65 along b, with a root mean square of 4.15. On their own k-mesh, these sums have 0.68 states per eV and atom at the Fermi level.", "The resistivity times λ is 9.88 × 10⁻¹⁶ Ω m² along a, 14.6 along b and 15.0 along c, with a harmonic mean of 12.7."]}, "run_times": {"this_property": ["r²SCAN single point with band energies (6 atoms, 432 k-points, bands at 125 k-points): 10 s on 4 vCPUs (AMD EPYC).", "r²SCAN single point with band energies, 4 runs (6 atoms, 432 k-points): from 7 s (bands at 298 k-points) to 10 s (bands at 795 k-points) on 16 vCPUs (AMD EPYC), summing to 33 s.", "BoltzTraP2, band interpolation and Boltzmann transport, 3 runs (6 atoms, 5 bands): from 5 s (125 irreducible k-points) to 7 s (795 irreducible k-points) on 4 vCPUs (AMD EPYC), summing to 17 s.", "Together these used 11 vCPU-minutes."]}}